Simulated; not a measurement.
{"formula": "CsTlPb2Cl6", "space_group": "Amm2", "property": "electric field gradients and quadrupole couplings", "method": {"name": "r²SCAN+rVV10", "program": "dft", "known_error": "In our tests on 74 crystals, 83 quadrupole couplings of various elements lay typically 10% from the measured ones, and within 25% four times in five, though small ones can be far off."}, "notes": ["The gradients are for atoms at rest. Vzz is the tensor's principal value of largest size. A coupling is the size of eQVzz/h, for the isotope's tabulated quadrupole moment Q (Stone, IAEA, INDC(NDS)-0833, 2021). A site's number counts its element's sites in the structure's order.", "Spin–orbit coupling is left out, which can move the gradients at and beside Tl and Pb. In our tests it moved some heavy elements' by next to nothing, and Bi's in Bi₂Se₃ by over half.", "We haven't compared a gradient at Tl and Pb with measurement, so the known error doesn't cover it.", "The remaining notes are on the crystal's structure and ground state.", "Without spin–orbit coupling, the gap in r²SCAN+rVV10 of a halide of Tl or Pb is typically about 10% too narrow.", "With spin–orbit coupling a gap in r²SCAN+rVV10 is usually too narrow, so it needn't be nearer the real one than the gap without."], "caution": "Some of these results are doubtful; see the notes after them.", "structure": {"cell": {"a": 5.67, "b": 10.913, "c": 10.903}, "sites": [["Cs", "2a", 0, 0, 0], ["Tl", "2a", 0, 0, 0.4397], ["Pb", "4e", 0.5, 0.2436, 0.727], ["Cl", "2b", 0.5, 0, 0.2895], ["Cl", "2b", 0.5, 0, 0.6338], ["Cl", "4d", 0, 0.2277, 0.2496], ["Cl", "4e", 0.5, 0.1795, 0.979]], "relaxed_in": "r²SCAN+rVV10", "starting_structure": "a calculated one, made by putting other elements into a structure from the Materials Project or the Crystallography Open Database and relaxing it with the learned potential PET-OMat"}, "values": {"sites": {"Cs": {"Vzz_1e21_V_per_m2": 8.02, "asymmetry": 0.64, "isotope": "133Cs", "quadrupole_coupling_size_MHz": 0.665, "highest_NQR_line_MHz": 0.136}, "Tl": {"Vzz_1e21_V_per_m2": 4.37, "asymmetry": 0.55}, "Pb": {"Vzz_1e21_V_per_m2": 3.99, "asymmetry": 0.97}, "Cl1": {"Vzz_1e21_V_per_m2": 6.28, "asymmetry": 0.46, "Vzz_axis": "along b", "isotope": "35Cl", "quadrupole_coupling_size_MHz": 12.4, "highest_NQR_line_MHz": 6.41}, "Cl2": {"Vzz_1e21_V_per_m2": 6.12, "asymmetry": 0.11, "Vzz_axis": "along b", "isotope": "35Cl", "quadrupole_coupling_size_MHz": 12.1, "highest_NQR_line_MHz": 6.05}, "Cl3": {"Vzz_1e21_V_per_m2": 6.78, "asymmetry": 0.39, "Vzz_axis": "along a (towards a neighbouring Pb)", "isotope": "35Cl", "quadrupole_coupling_size_MHz": 13.4, "highest_NQR_line_MHz": 6.86}, "Cl4": {"Vzz_1e21_V_per_m2": 8.08, "asymmetry": 0.05, "Vzz_axis": "along c", "isotope": "35Cl", "quadrupole_coupling_size_MHz": 16.0, "highest_NQR_line_MHz": 7.98}}}, "ground_state": {"method": "r²SCAN+rVV10", "program": "dft", "energy_above_hull_meV_per_atom": 53, "magnetic_order": "none"}, "notes_on_the_results": {"notes": ["By Löwdin's projections, Cl1's p orbital along the axis of Vzz holds 1.74 electrons, and the two across it 1.87 each on average; Cl3's p orbital along the axis of Vzz holds 1.72 electrons, and the two across it 1.88 each on average; Cl4's p orbital along the axis of Vzz holds 1.71 electrons, and the two across it 1.88 each on average. These counts move charge from anions to cations, so they compare only between sites with like neighbours, and to about 0.03 electron. In our tests an imbalance of under 0.2 electron followed the gradient poorly.", "Where the asymmetry is near 1, Vzz's sign and axis say little.", "The remaining notes are on the crystal's structure and ground state.", "The crystal's relaxation moved far from the starting structure."]}, "run_times": {"this_property": ["r²SCAN+rVV10 single point with electric field gradients (10 atoms, 128 k-points): 29 s on 4 vCPUs (Intel Xeon).", "r²SCAN+rVV10 single point (10 atoms, 128 k-points): 42 s on 4 vCPUs (Intel Xeon).", "Together these used 4.7 vCPU-minutes."]}}